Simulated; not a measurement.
{"formula": "MnNp2N3", "space_group": "Immm", "property": "Mössbauer parameters", "of": {"nucleus": "237Np"}, "method": {"name": "r²SCAN", "program": "dft", "known_error": "In our tests its isomer shifts missed 6 measured ones by 6 mm/s on average, of a range of 92."}, "notes": ["The parameters are for atoms at rest. They are calculated with harder PAW data than usual. Velocities are for the γ ray of 59.54 keV. The coupling is eQVzz, for the ground level's tabulated quadrupole moment Q of +3886 mb (Stone, IAEA, INDC(NDS)-0833, 2021).", "The isomer shift is against NpAl₂, from the density at the nucleus by a straight line that is fitted to the measured shifts of 6 sites. So few sites, of which only one is in a metal, make the known error itself unsure. The one of Np(VI) was missed by 16 mm/s when it was left out of the fit. We haven't compared this nucleus's calculated couplings with measured ones.", "Spin–orbit coupling is left out, which can move the gradients at and beside Np. In our tests it moved some heavy elements' by next to nothing, and Bi's in Bi₂Se₃ by over half.", "The gradients are those of the magnetic state, whose order, uneven filling of the orbitals or slight distortion can give a site a gradient or an asymmetry that the structure's symmetry forbids.", "The remaining notes are on the crystal's structure and ground state.", "A partly filled 5f shell has several states in r²SCAN, and a calculation can end in one that is up to 0.1 eV per atom above the lowest, with another gap and another ranking of the magnetic orders. In our tests, r²SCAN's volumes for metals with moments on uranium, plutonium or americium ran from 6% too small to 15% too large.", "The ground state's moments on neptunium are the spins alone, without the orbital moments that spin–orbit coupling brings. The real moments on neptunium, and their order, may be quite different, and in many such metals they vanish.", "DFT can miss strong correlation in the 5f bands of neptunium, so the real states at the Fermi level may be quite different.", "r²SCAN can give a metal moments that are too large, or that the real one lacks, and can choose the wrong order."], "values": {"sites": {"Np": {"isomer_shift_mm_per_s": 0, "quadrupole_coupling_mm_per_s": null}}}, "structure": {"cell": {"a": 3.373, "b": 3.786, "c": 12.294}, "sites": [["Mn", "2a", 0, 0, 0], ["Np", "4i", 0, 0, 0.3535], ["N", "2d", 0.5, 0, 0.5], ["N", "4i", 0, 0, 0.1655]], "relaxed_in": "r²SCAN", "starting_structure": "a calculated one, made by putting other elements into a structure from the Materials Project or the Crystallography Open Database and relaxing it with the learned potential PET-OMat"}, "ground_state": {"method": "r²SCAN", "program": "dft", "energy_above_hull_meV_per_atom": 0, "magnetic_order": "ferrimagnetic"}, "notes_on_the_results": {"notes": ["At Np the calculation gives a quadrupole coupling eQVzz of −30.90 mm/s, from Vzz = −15.8 along c (towards a neighbouring N) and η = 0.30, with Vzz in 10²¹ V/m².", "No quadrupole coupling is given as a value, since the f shell may be partly filled, and this calculation can't be relied on for which of its orbitals are filled.", "No hyperfine field is given, since at Np it usually comes mostly from the 5f electrons' orbital moment, which needs spin–orbit coupling.", "The remaining notes are on the crystal's structure and ground state.", "Spin–orbit coupling takes the ground state's density of states at the Fermi level from 0.30 to 0.39 per eV per atom."]}, "run_times": {"this_property": ["r²SCAN single point with electric field gradients, 2 runs (6 atoms, spin-polarised, 800 eV cutoff): 2.0 min (2,688 k-points) and 3.8 min (5,760 k-points) on 16 vCPUs (Intel Xeon)."]}}